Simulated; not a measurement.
{"formula": "KInBr3", "space_group": "P-3", "property": "phonon spectrum", "method": {"name": "harmonic phonons by finite displacements in r²SCAN+rVV10", "program": "The DFT code for the forces and phonopy 4.13 for the interpolation, with our own scripts for the force constants and sums", "known_error": "In our tests of r²SCAN on insulators without moments, the highest optical frequency at Γ, without any longitudinal shift, was typically 1.3% from the measured one (91 crystals) and the entropy at 298 K 1.2% (62), with nine in ten within about 6 and 4%, but one soft polar mode was 30% too low."}, "notes": ["The force constants are from frozen waves at 4 distinct wavevectors, on a superlattice that is at least 16 Å across.", "The LO–TO splitting is from Born charges and ε∞ found by perturbation theory with r²SCAN.", "The sums over the modes are given whether or not the crystal survives to each temperature, and leave out anharmonicity and thermal expansion.", "An instability between the calculated wavevectors could be missed, as could a weak one to a uniform strain.", "The Debye temperature is that of a Debye spectrum with the same mean frequency, and can lie far from the usual one, which rests on the sound waves.", "The dispersion's lines are in the reciprocal axes of the conventional cell, and run from Γ up to the wave that doubles the primitive cell. A point with * is interpolated, which is least sure for the lowest branches, and can make a real mode imaginary. At ζ = 0 the longitudinal modes have their shift for that direction.", "The remaining notes are on the crystal's structure and ground state.", "The gap of a halide in r²SCAN+rVV10 is typically 25 to 35% too narrow, by our tests."], "values": {"has_imaginary_modes": false, "highest_frequency_cm-1": 243, "optical_frequencies_at_gamma_cm-1": [29, 32, 32, 43, 43, 47, 51, 51, 51, 51, 51, 53, 53, 60, 60, 63, 64, 68, 68, 70, 74, 74, 74, 74, 75, 80, 80, 80, 83, 87, 87, 94, 94, 94, 95, 95, 108, 109, 116, 128, 128, 129, 129, 137, 141, 175, 175, 177, 177, 183, 183, 185, 185, 186, 186, 237, 243], "frequencies_at_zone_boundary_cm-1": {"A": [20, 20, 22, 22, 33, 38, 41, 45, 45, 50, 50, 51, 52, 52, 55, 55, 61, 61, 61, 62, 62, 62, 68, 74, 74, 74, 75, 75, 82, 82, 82, 83, 87, 87, 94, 94, 95, 95, 104, 107, 110, 128, 128, 129, 129, 129, 137, 142, 175, 175, 178, 178, 182, 183, 183, 187, 187, 200, 236, 243], "M": [23, 24, 31, 31, 32, 35, 35, 38, 39, 42, 43, 48, 49, 51, 55, 55, 58, 58, 59, 61, 65, 67, 69, 70, 72, 73, 75, 78, 81, 84, 89, 90, 91, 92, 95, 96, 97, 98, 100, 104, 109, 110, 121, 128, 131, 131, 140, 150, 174, 178, 178, 179, 181, 182, 183, 186, 193, 204, 239, 240], "L": [26, 28, 31, 31, 32, 34, 36, 38, 41, 43, 47, 48, 49, 51, 55, 55, 58, 59, 60, 62, 63, 65, 68, 70, 73, 74, 75, 77, 83, 84, 85, 88, 89, 92, 95, 95, 97, 98, 102, 103, 112, 112, 119, 129, 130, 134, 140, 149, 174, 177, 177, 178, 181, 184, 188, 188, 195, 197, 239, 240]}, "dispersion_cm-1": {"(ζ, 0, 0)": {"ζ = 0": [0, 0, 0, 29, 32, 32, 43, 43, 47, 51, 51, 51, 51, 52, 53, 53, 60, 61, 63, 64, 68, 68, 70, 74, 74, 74, 75, 75, 80, 80, 83, 85, 87, 87, 94, 95, 95, 95, 101, 108, 109, 116, 128, 129, 129, 134, 137, 141, 175, 177, 177, 179, 183, 183, 185, 185, 186, 209, 237, 243], "ζ = 1/4*": [14, 17, 25, 30, 33, 35, 36, 40, 42, 45, 45, 49, 50, 53, 55, 56, 58, 60, 62, 64, 66, 67, 69, 70, 72, 73, 76, 78, 80, 83, 85, 88, 89, 91, 94, 95, 96, 97, 100, 107, 109, 114, 124, 129, 130, 130, 141, 145, 174, 177, 178, 179, 182, 183, 183, 186, 190, 207, 237, 242], "ζ = 1/2": [23, 24, 31, 31, 32, 35, 35, 38, 39, 42, 43, 48, 49, 51, 55, 55, 58, 58, 59, 61, 65, 67, 69, 70, 72, 73, 75, 78, 81, 84, 89, 90, 91, 92, 95, 96, 97, 98, 100, 104, 109, 110, 121, 128, 131, 131, 140, 150, 174, 178, 178, 179, 181, 182, 183, 186, 193, 204, 239, 240]}, "(ζ, ζ, 0)": {"ζ = 0": [0, 0, 0, 29, 32, 32, 43, 43, 47, 51, 51, 51, 51, 52, 53, 53, 60, 61, 63, 64, 68, 68, 70, 74, 74, 74, 75, 75, 80, 80, 83, 85, 87, 87, 94, 95, 95, 95, 101, 108, 109, 116, 128, 129, 129, 134, 137, 141, 175, 177, 177, 179, 183, 183, 185, 185, 186, 209, 237, 243], "ζ = 1/3*": [18, 29, 29, 30, 34, 34, 34, 38, 38, 41, 45, 49, 49, 52, 55, 56, 56, 60, 60, 61, 62, 62, 68, 68, 70, 72, 82, 82, 83, 86, 86, 89, 92, 92, 95, 95, 95, 97, 101, 105, 109, 109, 123, 123, 131, 131, 146, 146, 176, 177, 177, 180, 182, 182, 183, 190, 190, 204, 239, 239], "ζ = 1/2": [23, 24, 31, 31, 32, 35, 35, 38, 39, 42, 43, 48, 49, 51, 55, 55, 58, 58, 59, 61, 65, 67, 69, 70, 72, 73, 75, 78, 81, 84, 89, 90, 91, 92, 95, 96, 97, 98, 100, 104, 109, 110, 121, 128, 131, 131, 140, 150, 174, 178, 178, 179, 181, 182, 183, 186, 193, 204, 239, 240]}, "(0, 0, ζ)": {"ζ = 0": [0, 0, 0, 31, 32, 32, 43, 43, 47, 51, 51, 51, 51, 51, 53, 53, 60, 60, 63, 64, 68, 68, 70, 74, 74, 74, 74, 75, 80, 80, 81, 83, 87, 87, 95, 95, 95, 95, 100, 108, 116, 126, 128, 128, 129, 129, 137, 142, 175, 175, 177, 177, 183, 185, 185, 186, 186, 200, 237, 243], "ζ = 1/4*": [11, 11, 20, 29, 29, 33, 44, 44, 46, 50, 50, 51, 51, 51, 54, 54, 60, 60, 62, 64, 66, 66, 68, 74, 74, 74, 75, 75, 81, 81, 81, 83, 87, 87, 94, 94, 95, 95, 101, 108, 113, 128, 128, 128, 129, 129, 137, 142, 175, 175, 178, 178, 183, 184, 184, 187, 187, 200, 236, 243], "ζ = 1/2": [20, 20, 22, 22, 33, 38, 41, 45, 45, 50, 50, 51, 52, 52, 55, 55, 61, 61, 61, 62, 62, 62, 68, 74, 74, 74, 75, 75, 82, 82, 82, 83, 87, 87, 94, 94, 95, 95, 104, 107, 110, 128, 128, 129, 129, 129, 137, 142, 175, 175, 178, 178, 182, 183, 183, 187, 187, 200, 236, 243]}}, "density_of_states": {"bin_width_cm-1": 20, "percent_of_modes": [1, 12, 18, 17, 17, 6, 7, 3, 7, 9, 1, 2, 2]}, "mean_frequency_cm-1": 98, "mean_frequency_by_element_cm-1": {"K": 97, "In": 118, "Br": 92}, "debye_temperature_of_the_mean_frequency_K": 188, "widest_gap_cm-1": 27, "branch_groups": [{"branches": 48, "range_cm-1": [0, 150], "kinetic_energy_percent": {"Br": 61, "K": 25, "In": 15}}, {"branches": 10, "range_cm-1": [174, 209], "kinetic_energy_percent": {"Br": 64, "In": 35}}, {"branches": 2, "range_cm-1": [236, 243], "kinetic_energy_percent": {"In": 72, "Br": 28}}], "zero_point_energy_meV_per_atom": 18.3, "vibrational_free_energy_meV_per_atom": {"50 K": 16, "100 K": 7, "200 K": -26, "298 K": -70, "600 K": -251, "1000 K": -551}, "vibrational_entropy_J_per_K_mol_atoms": {"50 K": 10.8, "100 K": 23.1, "200 K": 38.6, "298 K": 48.2, "600 K": 65.4, "1000 K": 78.1}, "isochoric_heat_capacity_J_per_K_mol_atoms": {"50 K": 14.3, "100 K": 20.6, "200 K": 23.7, "298 K": 24.3, "600 K": 24.8, "1000 K": 24.9}, "isochoric_specific_heat_at_298_K_J_per_g_K": 0.309, "mean_on_site_force_constant_N_per_m": {"K": 24, "In": 132, "Br": 54}, "rms_displacement_along_one_axis_at_298_K_Å": {"K": 0.206, "In": 0.156, "Br": 0.177}, "rms_displacement_along_one_axis_at_0_K_Å": {"K": 0.074, "In": 0.047, "Br": 0.057}, "rms_displacement_by_axis_at_298_K_Å": {"K": {"c": 0.238, "perpendicular to c": 0.189}, "In": {"c": 0.13, "perpendicular to c": 0.168}, "Br": {"c": 0.182, "perpendicular to c": 0.174}}}, "structure": {"cell": {"a": 8.469, "c": 10.733}, "sites": [["K", "2c", 0, 0, 0.2379], ["K", "2d", "1/3", "2/3", 0.3714], ["In", "2d", "1/3", "2/3", 0.7428], ["In", "2d", "1/3", "2/3", 0.997], ["Br", "6g", 0.086, 0.3898, 0.1243], ["Br", "6g", 0.0956, 0.3811, 0.6193]], "relaxed_in": "r²SCAN+rVV10", "starting_structure": "a calculated one from the Materials Project"}, "ground_state": {"method": "r²SCAN+rVV10", "program": "dft", "energy_above_hull_meV_per_atom": 0, "magnetic_order": "none"}, "notes_on_the_results": {"notes": ["The optical frequencies at Γ are without the shift of the longitudinal modes, which takes none above the highest.", "The zone's boundary is listed only where a wave doubles the cell. The softest mode there has 55% of its kinetic energy on Br and 38% on In, and moves the atoms mostly perpendicular to c. In moves furthest."]}, "run_times": {"this_property": ["r²SCAN+rVV10 single point (20 atoms, 24 k-points): 22 s on 4 vCPUs (AMD EPYC).", "r²SCAN+rVV10 single point, 90 runs: from 8 s (20 atoms, 24 k-points) to 29 s (40 atoms, 12 k-points) on 16 vCPUs (AMD EPYC), summing to 28 min.", "r²SCAN DFPT permittivity and Born charges with their ground state (20 atoms, 24 k-points, further k-points of its own for the field's response): 21 s on 16 vCPUs (AMD EPYC).", "phonopy, phonon spectrum and thermal properties from given force constants (20 atoms): 6 s on 4 vCPUs (AMD EPYC).", "phonopy, phonon density of states from given force constants (20 atoms): 4 s on 4 vCPUs (AMD EPYC).", "phonopy, phonon dispersion from given force constants (20 atoms): 2 s on 4 vCPUs (AMD EPYC).", "Together these used 7.6 vCPU-hours."]}}